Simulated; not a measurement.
{"formula": "AgBi2SbS6", "space_group": "R3", "property": "electronic permittivity and Born charges", "method": {"name": "HSE06 perturbation theory, with the ions held, on the structure from r²SCAN+rVV10", "program": "dft", "known_error": "In our tests of HSE06 on 19 crystals without moments, the electronic permittivity was typically 2% from the measured one, and at worst 35% too low."}, "notes": ["The indices and the reflectance, at normal incidence, hold well below the gap and above the vibrations, and the polarisability is by Clausius and Mossotti's relation. A single permittivity is a mean over directions, and the single index and the reflectance follow from the mean electronic permittivity. The principal indices are listed lowest first, and the birefringence is their spread.", "Tensors have x along a and y in the plane of a and b, and a Born tensor is that of the atom at its site's listed position, with a row for each direction of the field. An element's sites are numbered in the structure's order.", "The structure's stability wasn't tested in HSE06.", "The values leave out spin–orbit coupling.", "The remaining notes are on the crystal's structure and ground state.", "r²SCAN+rVV10 puts Cu's and Ag's filled d levels too high, so such a compound's gap is typically 0.6 to 1.1 eV too narrow, and can close."], "caution": "Some of these results are doubtful; see the notes after them.", "values": {"electronic_permittivity": 9.88, "refractive_index": 3.14, "principal_refractive_indices": [3.028, 3.199, 3.199], "birefringence": 0.17, "reflectance_below_the_gap": 0.268, "electronic_polarisability_Å3_per_formula_unit": 43.1, "electronic_permittivity_tensor": [[10.2, 0, 0], [0, 10.2, 0], [0, 0, 9.17]], "born_charges_e": [{"site": "Ag", "mean": 0.95, "tensor": [[1.15, -0.06, 0], [0.06, 1.15, 0], [0, 0, 0.55]]}, {"site": "Bi1", "mean": 5.44, "tensor": [[5.43, -0.67, 0], [0.67, 5.43, 0], [0, 0, 5.46]]}, {"site": "Bi2", "mean": 5.46, "tensor": [[5.95, 0.89, 0], [-0.89, 5.95, 0], [0, 0, 4.49]]}, {"site": "Sb", "mean": 4.66, "tensor": [[4.59, -0.06, 0], [0.06, 4.59, 0], [0, 0, 4.81]]}, {"site": "S1", "mean": -2.84, "tensor": [[-3.41, -0.09, -1.11], [0.11, -2.83, 0.84], [-0.85, 1.3, -2.29]]}, {"site": "S2", "mean": -2.66, "tensor": [[-3.21, -0.74, 1.54], [-0.86, -1.97, 0.92], [1.04, 0.7, -2.81]]}]}, "structure": {"cell": {"a": 6.931, "c": 17.429}, "sites": [["Ag", "3a", 0, 0, 0], ["Bi", "3a", 0, 0, 0.2288], ["Bi", "3a", 0, 0, 0.7499], ["Sb", "3a", 0, 0, 0.4355], ["S", "9b", 0.0057, 0.4038, 0.1815], ["S", "9b", 0.0588, 0.6799, 0.0072]], "relaxed_in": "r²SCAN+rVV10", "starting_structure": "a calculated one from the Alexandria database"}, "ground_state": {"method": "r²SCAN+rVV10", "program": "dft", "energy_above_hull_meV_per_atom": 69, "magnetic_order": "none"}, "notes_on_the_results": {"notes": ["Those differ slightly, which adds to the error of any difference between the runs, and can by itself fail a check.", "The field's first k-mesh was too coarse, so HSE06's response is from a finer one.", "Where the gap without exact exchange is narrow or closed, as it is here, HSE06's electronic permittivity can be far off. In our test on PbS, as HSE06 relaxed it, it was 24% too low."]}, "run_times": {"this_property": ["HSE06 single point (10 atoms, 50 k-points): 21 s on 16 vCPUs (Intel Xeon).", "HSE06 DFPT permittivity and Born charges with their ground state (10 atoms, 50 k-points): 17 min on 32 vCPUs (Intel Xeon).", "r²SCAN DFPT permittivity and Born charges with their ground state (10 atoms, 50 k-points): 88 s on 16 vCPUs (Intel Xeon).", "r²SCAN DFPT permittivity and Born charges with their ground state (10 atoms, 98 k-points, further k-points of its own for the field's response): 26 s on 16 vCPUs (Intel Xeon).", "HSE06 DFPT permittivity and Born charges with their ground state (10 atoms, 5×5×5 k-mesh, further k-points of its own for the field's response): 2.9 min on 32 vCPUs (Intel Xeon).", "Together these used 11 vCPU-hours."]}}